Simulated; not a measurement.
{"formula": "Ta2FeB2", "space_group": "P4/mbm", "property": "surface energy and work function", "of": {"face": "(1 1 0)", "terminations": ["Ta, with 2 Fe at 0.57 Å beneath it as cut", "B, with Ta2B2 at 0.90 Å beneath it as cut"]}, "method": {"name": "r²SCAN on a slab", "program": "dft", "known_error": "In our r²SCAN tests on four faces of Fe and Ni, work functions were 0.25 to 1.0 eV too low, and Fe's mean surface energy matched measurement; other magnets' are untested."}, "notes": ["The slab was started in the crystal's magnetic order, and no other was tried at the face.", "The surface stress is rough: in our test on one face of a metal, it went from 0.8 to 1.9 N/m with the mesh and the thickness.", "The moments are sizes, for each element's outermost atoms, however deep those lie. Each is within a sphere whose radius is about 0.4 of its atom's shortest bond, so a change in that bond at the face changes the value by that alone.", "The slab's two sides differ, so its energy and stress are their means, and any pair of numbers is in the order of the terminations.", "The slab is bare and stoichiometric. A learned potential (PET-OMat) chose its cut and starting positions, from which r²SCAN relaxed it, with its middle held. A reconstruction may have been missed, and no other thickness was tried.", "The values leave out spin–orbit coupling.", "The remaining notes are on the crystal's structure and ground state.", "r²SCAN can give a metal moments that are too large, or that the real one lacks, and can choose the wrong order."], "values": {"mean_surface_energy_J_per_m2": 3.58, "work_function_eV": [4.44, 4.92], "mean_tensile_surface_stress_averaged_over_directions_N_per_m": 3.8, "outer_atoms_move_out_from_slab_middle_A": [{"Ta": -0.08}, {"B": -0.16}], "moment_within_spheres_of_topmost_atoms_μB": [{"Fe": 2.3}, {"Fe": 1.98}], "their_moment_within_spheres_in_the_crystal_μB": [{"Fe": 2.19}, {"Fe": 2.19}]}, "structure": {"cell": {"a": 5.884, "c": 3.252}, "sites": [["Ta", "4g", 0.1811, 0.6811, 0], ["Fe", "2b", 0, 0, 0.5], ["B", "4h", 0.3916, 0.8916, 0.5]], "relaxed_in": "r²SCAN", "starting_structure": "a calculated one from the Materials Project", "slab": {"atoms": 30, "thickness_A": 12.5, "surface_cell": {"a": 3.25, "b": 8.32, "gamma": 90.0}}}, "ground_state": {"method": "r²SCAN", "program": "dft", "energy_above_hull_meV_per_atom": 0, "magnetic_order": "antiferromagnetic"}, "notes_on_the_results": {"notes": ["The cut breaks 22.2 Ta–B (2.39 Å), 18.5 Ta–Ta (3.01 to 3.05 Å), 14.8 Fe–B (2.39 Å) and 14.8 Ta–Fe (2.70 Å) bonds per nm², for the two new faces together.", "Another cut of this face gives 3.72 J/m², as the mean of its two sides."]}, "run_times": {"this_property": ["The learned potential PET-OMat, first guess at the structure, which DFT may not use (10 atoms): 10 s on 4 vCPUs (AMD EPYC).", "The learned potential PET-OMat, screening and relaxations of candidate slabs, 3 runs (at most 96 atoms): from 31 s (1 face) to 80 s (11 faces) on 16 vCPUs (Intel Xeon), summing to 2.5 min.", "r²SCAN relaxation in a fixed cell, 5 runs (spin-polarised, cell with vacuum): from 63 s (20 atoms, 84 k-points, 5 steps) to 3.4 min (60 atoms, 30 k-points, 6 steps) on 16 vCPUs (AMD EPYC), summing to 10 min.", "r²SCAN single point, 10 runs (spin-polarised): from 29 s (10 atoms, 1,904 k-points) to 3.6 min (60 atoms, 63 k-points, cell with vacuum) on 16 vCPUs (AMD EPYC), summing to 15 min.", "Together these used 7.3 vCPU-hours.", "These runs were for 5 cuts of its faces together."]}}